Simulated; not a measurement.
{"formula": "BaZr2N3", "space_group": "Immm", "property": "relaxed structure and formation energy", "method": {"name": "r²SCAN", "program": "dft", "known_error": "On compounds other than oxides and halides in our tests, it missed measured formation enthalpies by 0.06 eV per atom and volumes by 1.6% on average. Its competing phases and elements may have used any of our builds. Put on one zero, their energies agreed within 0.13 meV per atom in nine of ten, but about one magnetic run in fifty ended in another state."}, "notes": ["A learned potential took the relaxation's first steps, and DFT finished it. No distortion of lower symmetry was looked for, except any that an order of spins or orbitals brings, so the crystal may be unstable against one.", "The hull is built from a list of measured and predicted phases of these elements, in the same method. Most of those were relaxed by a learned potential and then loosely by DFT, which in a few left the potential's cell as it was.", "In our tests the cohesive energies of 22 transition metals missed by 0.4 eV per atom on average, and a compound carries its elements' errors in proportion.", "The states at the Fermi level are averaged over about 0.1 eV.", "A label such as N1 counts that element's sites, in the structure's order.", "The formation energy is relative to bcc Ba, ω-Zr (lower in r²SCAN than its usual form) and N₂ molecules.", "Our list of phases has no other structure of this formula, so none was compared."], "values": {"formation_energy_eV_per_atom": -1.628, "energy_above_hull_meV_per_atom": 46, "cohesive_energy_eV_per_atom": 6.26, "band_gap_eV": 0.0, "states_at_fermi_level_per_eV_per_atom": 0.28, "unenhanced_sommerfeld_coefficient_mJ_per_K2_per_mol_of_atoms": 0.66, "density_g_per_cm3": 6.33, "volume_Å3_per_atom": 15.83, "magnetic_order": "none", "dimensions_of_bonding": 3, "is_polar": false, "nearest_neighbours_Å": {"Zr–N": 2.1, "Ba–N": 2.93}, "neighbours": {"Ba": "8 N (4 at 2.93 and 4 at 3.04 Å) [BaN₈ cube]", "Zr": "5 N (1 at 2.10, 2 at 2.19 and 2 at 2.27 Å), 6 Zr (4 at 3.26 and 2 at 3.75 Å) and 5 Ba (1 at 3.53 and 4 at 3.60 Å) [ZrN₅ trigonal bipyramid]", "N1": "2 Zr at 2.10 Å (180° apart) and 4 Ba at 2.93 Å", "N2": "4 Zr (2 at 2.19 and 2 at 2.27 Å) and 2 Ba at 3.04 Å"}, "shortest_distances_of_other_pairs_Å": {"Ba–Ba": 3.75}, "lowest_mixture_of_other_formulas": [{"formula": "BaZrN2", "space_group": "P4/nmm", "share_of_atoms": 0.667, "formation_energy_eV_per_atom": -1.534, "structure_is_from": "the Materials Project"}, {"formula": "ZrN", "space_group": "P6_3/mmc", "share_of_atoms": 0.333, "formation_energy_eV_per_atom": -1.953, "structure_is_from": "our own calculations"}], "energy_above_that_mixture_meV_per_atom": 46}, "structure": {"cell": {"a": 3.746, "b": 4.507, "c": 11.252}, "sites": [["Ba", "2a", 0, 0, 0], ["Zr", "4i", 0, 0, 0.3135], ["N", "2c", 0.5, 0.5, 0], ["N", "4j", 0.5, 0, 0.2131]], "relaxed_in": "r²SCAN", "before_relaxation": {"source": "a calculated one from the Alexandria database", "space_group": "Immm", "cell": {"a": 3.768, "b": 4.542, "c": 11.345}, "sites": [["Ba", "2a", 0, 0, 0], ["Zr", "4i", 0, 0, 0.3133], ["N", "2c", 0.5, 0.5, 0], ["N", "4j", 0.5, 0, 0.2122]]}}, "notes_on_the_results": {"notes": ["Through its 8 N, Ba shares faces with 2 Ba, edges with 2 Ba and 10 Zr, and corners with 4 Ba and 4 Zr. Through its 5 N, Zr shares edges with 5 Ba and 4 Zr, and corners with 2 Ba and 5 Zr (Zr–N–Zr 118 to 180°).", "The ZrN in the mixture lies 16 meV per atom below a measured form, which is in space group Fm-3m (COD 1538058).", "No lower state came from starting with parallel spins."]}, "run_times": {"relaxation_and_ground_state": ["The learned potential PET-MAD, first guess at the structure, which DFT may not use (6 atoms): 10 s on 4 vCPUs (AMD EPYC).", "r²SCAN single point, 5 runs (6 atoms): from 10 s (120 k-points, spin-polarised) to 19 s (1,125 k-points) on 4 vCPUs, summing to 61 s.", "r²SCAN relaxation (6 atoms, 384 k-points, 5 steps): 13 s on 4 vCPUs (AMD EPYC).", "r²SCAN single point with band energies (6 atoms, 480 k-points, bands at 408 k-points): 7 s on 16 vCPUs (AMD EPYC).", "Together these used 7.5 vCPU-minutes."]}}